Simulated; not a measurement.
{"formula": "LiMnO4", "space_group": "Cmcm", "property": "phonon spectrum", "method": {"name": "harmonic phonons by finite displacements in r²SCAN", "program": "The DFT code for the forces and phonopy 4.13 for the interpolation, with our own scripts for the force constants and sums", "known_error": "In our tests of r²SCAN on insulators without moments, the highest optical frequency at Γ, without any longitudinal shift, was typically 1.3% from the measured one (91 crystals) and the entropy at 298 K 1.2% (62), with nine in ten within about 6 and 4%, but one soft polar mode was 30% too low."}, "notes": ["The force constants are from frozen waves at 8 distinct wavevectors, on a superlattice that is at least 10 Å across.", "The LO–TO splitting is from Born charges and ε∞ found by perturbation theory with r²SCAN.", "The optical frequencies at Γ are without the shift of the longitudinal modes.", "The sums over the modes are given whether or not the crystal survives to each temperature, and leave out anharmonicity and thermal expansion.", "An instability between the calculated wavevectors could be missed, as could a weak one to a uniform strain.", "The Debye temperature is that of a Debye spectrum with the same mean frequency, and can lie far from the usual one, which rests on the sound waves.", "The dispersion's lines are in the reciprocal axes of the conventional cell, and run from Γ up to the wave that doubles the primitive cell. A point with * is interpolated, which is least sure for the lowest branches, and can make a real mode imaginary. At ζ = 0 the longitudinal modes have their shift for that direction.", "Wavevectors q are in the reciprocal axes of the conventional cell. After ≡ comes the shortest equivalent one.", "The remaining notes are on the crystal's structure and ground state.", "The gap in r²SCAN is typically 20 to 30% too narrow, by our tests."], "values": {"has_imaginary_modes": false, "highest_frequency_cm-1": 1046, "optical_frequencies_at_gamma_cm-1": [99, 111, 114, 127, 132, 145, 165, 166, 193, 241, 244, 246, 296, 311, 378, 380, 383, 384, 389, 409, 418, 418, 420, 422, 428, 921, 925, 925, 943, 989, 996, 996, 1019], "highest_longitudinal_frequency_at_gamma_cm-1": 1046, "frequencies_at_zone_boundary_cm-1": {"q = (0, 0, 1/2)": [68, 68, 76, 76, 80, 80, 134, 134, 165, 165, 171, 171, 245, 245, 280, 280, 369, 369, 380, 380, 383, 383, 415, 415, 418, 418, 427, 427, 922, 922, 934, 934, 989, 989, 1036, 1036], "q = (1, 0, 0) ≡ (0, 1, 0)": [78, 89, 92, 101, 102, 127, 128, 131, 135, 143, 164, 170, 243, 246, 246, 306, 318, 354, 374, 377, 400, 400, 406, 406, 420, 427, 429, 442, 929, 931, 937, 954, 1003, 1009, 1013, 1028], "q = (1/2, 1/2, 0)": [79, 83, 94, 96, 122, 130, 136, 140, 144, 170, 172, 182, 246, 249, 276, 298, 308, 357, 373, 377, 385, 390, 407, 414, 415, 419, 433, 448, 916, 918, 960, 968, 996, 1006, 1009, 1018], "q = (1/2, 1/2, 1/2)": [82, 82, 91, 91, 134, 134, 137, 137, 161, 161, 176, 176, 265, 265, 273, 273, 327, 327, 375, 375, 389, 389, 413, 413, 414, 414, 431, 431, 917, 917, 965, 965, 994, 994, 1021, 1021], "q = (1, 0, 1/2) ≡ (0, 1, 1/2)": [82, 82, 89, 89, 123, 123, 138, 138, 142, 142, 162, 162, 244, 244, 288, 288, 322, 322, 386, 386, 387, 387, 404, 404, 421, 421, 438, 438, 929, 929, 945, 945, 1012, 1012, 1017, 1017]}, "dispersion_cm-1": {"(ζ, 0, 0)": {"ζ = 0": [0, 0, 0, 99, 111, 114, 127, 132, 145, 165, 166, 193, 241, 244, 296, 311, 378, 380, 382, 383, 384, 389, 410, 418, 418, 420, 422, 428, 921, 925, 925, 989, 995, 996, 999, 1019], "ζ = 1/2*": [78, 86, 91, 113, 125, 125, 130, 132, 155, 168, 173, 177, 246, 248, 293, 306, 313, 342, 372, 380, 385, 393, 409, 412, 417, 419, 427, 432, 915, 920, 960, 978, 996, 1003, 1011, 1014], "ζ = 1": [78, 89, 92, 101, 102, 127, 128, 131, 135, 143, 164, 170, 243, 246, 246, 306, 318, 354, 374, 377, 400, 400, 406, 406, 420, 427, 429, 442, 929, 931, 937, 954, 1003, 1009, 1013, 1028]}, "(0, ζ, 0)": {"ζ = 0": [0, 0, 0, 99, 111, 114, 127, 132, 145, 165, 166, 193, 241, 244, 246, 311, 361, 378, 380, 384, 384, 401, 409, 418, 418, 420, 428, 445, 925, 925, 930, 943, 989, 996, 1019, 1038], "ζ = 1/2*": [50, 52, 89, 98, 103, 125, 128, 137, 143, 154, 158, 169, 243, 247, 251, 303, 348, 356, 375, 383, 395, 402, 404, 412, 416, 421, 436, 438, 929, 930, 931, 948, 1000, 1000, 1014, 1034], "ζ = 1": [78, 89, 92, 101, 102, 127, 128, 131, 135, 143, 164, 170, 243, 246, 246, 306, 318, 354, 374, 377, 400, 400, 406, 406, 420, 427, 429, 442, 929, 931, 937, 954, 1003, 1009, 1013, 1028]}, "(0, 0, ζ)": {"ζ = 0": [0, 0, 0, 99, 111, 114, 128, 132, 145, 165, 166, 193, 244, 246, 260, 296, 357, 378, 380, 383, 384, 389, 409, 418, 420, 420, 422, 428, 921, 925, 925, 943, 989, 995, 1019, 1046], "ζ = 1/4*": [29, 39, 48, 93, 102, 102, 132, 139, 142, 168, 169, 185, 244, 246, 266, 292, 361, 378, 380, 380, 383, 387, 411, 417, 418, 419, 423, 428, 921, 924, 928, 940, 988, 992, 1025, 1043], "ζ = 1/2": [68, 68, 76, 76, 80, 80, 134, 134, 165, 165, 171, 171, 245, 245, 280, 280, 369, 369, 380, 380, 383, 383, 415, 415, 418, 418, 427, 427, 922, 922, 934, 934, 989, 989, 1036, 1036]}}, "density_of_states": {"bin_width_cm-1": 100, "percent_of_modes": [10, 23, 10, 18, 17, 0, 0, 0, 0, 14, 8]}, "mean_frequency_cm-1": 419, "mean_frequency_by_element_cm-1": {"Li": 290, "Mn": 447, "O": 444}, "debye_temperature_of_the_mean_frequency_K": 804, "widest_gap_cm-1": 467, "branch_groups": [{"branches": 12, "range_cm-1": [0, 193], "kinetic_energy_percent": {"O": 74, "Mn": 24}}, {"branches": 16, "range_cm-1": [241, 448], "kinetic_energy_percent": {"O": 56, "Li": 36}}, {"branches": 8, "range_cm-1": [915, 1046], "kinetic_energy_percent": {"O": 76, "Mn": 24}}], "zero_point_energy_meV_per_atom": 77.9, "vibrational_free_energy_meV_per_atom": {"50 K": 78, "100 K": 76, "200 K": 66, "298 K": 49, "600 K": -37, "1000 K": -204}, "vibrational_entropy_J_per_K_mol_atoms": {"50 K": 1.6, "100 K": 5.5, "200 K": 13.4, "298 K": 19.8, "600 K": 34.0, "1000 K": 45.8}, "isochoric_heat_capacity_J_per_K_mol_atoms": {"50 K": 3.5, "100 K": 8.2, "200 K": 14.5, "298 K": 17.8, "600 K": 22.2, "1000 K": 23.8}, "isochoric_specific_heat_at_298_K_J_per_g_K": 0.849, "mean_on_site_force_constant_N_per_m": {"Li": 37, "Mn": 1128, "O": 288}, "rms_displacement_along_one_axis_at_298_K_Å": {"Li": 0.142, "Mn": 0.098, "O": 0.127}, "rms_displacement_along_one_axis_at_0_K_Å": {"Li": 0.095, "Mn": 0.043, "O": 0.068}, "rms_displacement_by_axis_at_298_K_Å": {"Li": {"a": 0.146, "b": 0.137, "c": 0.142}, "Mn": {"a": 0.089, "b": 0.097, "c": 0.107}, "O": {"a": 0.12, "b": 0.128, "c": 0.134}}}, "structure": {"cell": {"a": 5.464, "b": 8.282, "c": 6.301}, "sites": [["Li", "4a", 0, 0, 0], ["Mn", "4c", 0, 0.3581, 0.25], ["O", "8f", 0, 0.2484, 0.0447], ["O", "8g", 0.2409, 0.4702, 0.25]], "relaxed_in": "r²SCAN", "starting_structure": "a measured one from the Crystallography Open Database"}, "ground_state": {"method": "r²SCAN", "program": "dft", "energy_above_hull_meV_per_atom": 146, "magnetic_order": "none"}, "notes_on_the_results": {"notes": ["The zone's boundary is listed only where a wave doubles the cell. The softest mode there has 52% of its kinetic energy on O and 44% on Mn, and moves the atoms mostly along b."]}, "run_times": {"this_property": ["r²SCAN single point (12 atoms, 192 k-points): 11 s on 4 vCPUs (AMD EPYC).", "r²SCAN single point, 74 runs: from 6 s (12 atoms, 192 k-points) to 38 s (48 atoms, 48 k-points) on 16 vCPUs (AMD EPYC), summing to 23 min.", "r²SCAN DFPT permittivity and Born charges with their ground state (12 atoms, 128 k-points, further k-points of its own for the field's response): 10 s on 16 vCPUs (AMD EPYC).", "phonopy, phonon spectrum and thermal properties from given force constants (12 atoms): 3 s on 4 vCPUs (AMD EPYC).", "phonopy, phonon density of states from given force constants (12 atoms): 2 s on 4 vCPUs (AMD EPYC).", "phonopy, phonon dispersion from given force constants (12 atoms): 2 s on 4 vCPUs (AMD EPYC).", "Together these used 6.2 vCPU-hours."]}}